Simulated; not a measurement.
{"material": "amorphous Mg₅₀Al₄₀Si₁₀ oxide", "nominal_atomic_percent": {"Al": 17.39, "Mg": 21.74, "O": 56.52, "Si": 4.35}, "how_its_cells_were_made": "The learned potential PET-MAD-S 1.6 cooled 6 melts of about 100 atoms (starting temperature 2800 to 3500 K) at 63 to 78 K/ps, with its pressure corrected to DFT's, to 45% of their starting temperature, and then to 300 K in a few ps. VASP, in r²SCAN+rVV10 without spin, then relaxed each glass's atoms and volume at 0 K. Springs kept the hot anions from pairing. So fast a quench leaves more disorder than a real glass has, and the composition may really crystallise or unmix.", "cell": "Number 4 of 6. One cell's values scatter about the glass's.", "atoms_in_the_cell": {"Al": 18, "Mg": 22, "O": 57, "Si": 4}, "structure": {"method": "A learned potential's quench, last relaxed in r²SCAN+rVV10 by our DFT code.", "cubic_cell_side_angstrom": 10.374, "positions_angstrom": {"Al": [[0.97, 5.51, 2.7], [8.68, 6.75, 1.75], [8.36, 7.96, 7.32], [0.35, 6.09, 5.94], [8.24, 9.28, 3.13], [4.77, 10.25, 9.96], [0.91, 4.09, 8.21], [6.58, 2.2, 10.08], [6.36, 2.87, 7.05], [8.92, 8.57, 10.05], [0.6, 6.75, 9.73], [9.36, 2.53, 6.63], [5.99, 5.88, 7.09], [0.34, 9.42, 1.23], [8.95, 0.54, 8.89], [4.62, 1.88, 4.91], [2.43, 0.4, 2.08], [5.27, 9.4, 6.81]], "Mg": [[3.11, 6.67, 6.41], [5.92, 4.49, 4.4], [8.16, 6.04, 4.66], [3.69, 5.7, 9.55], [2.55, 9.01, 9.29], [5.68, 7.96, 4.66], [2.01, 3.35, 5.69], [9.58, 1.3, 1.11], [0.2, 0.92, 4.22], [4.73, 2.89, 1.95], [9.63, 3.82, 3.65], [3.68, 2.45, 8.81], [8.08, 0.01, 5.96], [8.45, 5.36, 8.24], [1.3, 1.02, 8.59], [7.63, 2.17, 3.6], [9.59, 3.97, 0.57], [5.4, 0.04, 2.4], [3.15, 10.09, 5.06], [3.34, 8.21, 1.95], [6.04, 7.55, 1.8], [6.11, 7.78, 9.49]], "O": [[3.23, 0.59, 9.44], [5.09, 9.24, 8.55], [1.47, 5.09, 6.86], [5.64, 1.81, 3.4], [4.85, 8.84, 0.73], [8.96, 2.69, 2.21], [10.26, 7.71, 0.79], [8.93, 9.74, 1.56], [2.09, 9.35, 0.97], [9.91, 1.17, 7.61], [5.21, 3.26, 5.78], [5.66, 0.99, 0.62], [7.64, 7.71, 0.54], [7.06, 6.95, 8.03], [1.57, 9.6, 7.73], [9.62, 3.85, 7.7], [4.89, 0.51, 5.96], [2.01, 2.73, 7.8], [9.6, 7.39, 8.78], [2.42, 6.44, 2.41], [1.5, 3.93, 2.17], [6.88, 4.44, 7.5], [3.02, 1.95, 1.56], [6.13, 3.56, 0.75], [0.27, 5.41, 4.32], [5.46, 6.09, 0.11], [6.24, 6.19, 5.34], [1.21, 9.95, 5.15], [7.1, 5.79, 2.09], [4.55, 4.55, 2.9], [1.28, 7.55, 6.14], [7.82, 4.05, 4.34], [4.13, 8.4, 5.88], [10.24, 10.15, 9.95], [9.51, 9.09, 6.5], [3.58, 9.94, 3.08], [9.8, 5.42, 1.91], [8.03, 4.96, 10.16], [2.9, 1.87, 4.71], [8.72, 7.58, 3.35], [0.75, 2.43, 0.12], [7.7, 1.89, 6.44], [5.65, 2.23, 8.57], [6.89, 8.89, 6.23], [4.63, 7.17, 3.13], [0.7, 0.47, 2.37], [10.37, 2.63, 5.16], [8.25, 1.76, 9.93], [6.5, 9.04, 3.14], [8.0, 9.44, 8.75], [9.04, 6.44, 6.38], [2.29, 7.12, 9.54], [3.15, 5.52, 4.82], [0.53, 5.01, 9.68], [3.12, 3.83, 10.24], [8.6, 0.35, 4.11], [4.38, 5.96, 7.73]], "Si": [[2.04, 3.11, 0.88], [6.67, 5.1, 0.65], [0.77, 9.07, 6.43], [3.69, 5.84, 3.36]]}}, "density": {"method": "The volume that VASP's r²SCAN+rVV10 gave after the learned potential's quench.", "known_error": "It was 4% from the measured density (root mean square) in 45 oxide glasses and dense films.", "g_per_cm3": 3.04}, "thermal_conductivity": {"method": "Calculated by the harmonic theory of Allen and Feldman, in r²SCAN+rVV10 without spin, by our plane-wave PAW DFT code. That relaxed the cell's atoms again at its volume, to 0.003 eV/Å, and found its force constants by perturbation theory, at 500 eV and Γ. They were interpolated to 4×4×4 wavevectors, with the long-ranged forces of the Born charges. A mode's diffusivity sums its couplings to the others by the heat flux, and we gave that sum's delta function a Gaussian's standard deviation of 1.4 meV, which is four spacings of the lower half of the modes. The modes have Bose–Einstein statistics, and the structure is frozen at every temperature. Anharmonicity, the long free paths of sound waves, any electrons' heat and a film's interfaces are left out.", "known_error": "It usually reads low, and it failed its check on films. For about 55 bulk oxide glasses at room temperature, it gave a median 0.8 of the measured value, and 0.65 to 1.1 for eight in ten. About a quarter of those were measured as diffusivities, which we multiplied by our own heat capacities. For 19 oxide and nitride films the median was 0.8 too, but that range was 0.5 to 1.6, and it predicted the changes between one laboratory's films no better than assuming none. In–Zn and In–Ga–Zn oxides read 0.45 to 0.75, and no oxide of Hf or Zr could be checked. Other temperatures are nearly unchecked, and the cold values can be much lower still, as Si₃N₄'s was at 100 K.", "at_300_k_w_per_m_k": 1.47, "along_x_y_and_z_at_300_k_w_per_m_k": [1.47, 1.6, 1.32], "by_temperature_w_per_m_k": {"100 K": 0.618, "150 K": 0.95, "200 K": 1.19, "250 K": 1.35, "300 K": 1.47, "400 K": 1.61, "500 K": 1.69, "600 K": 1.74}}, "dielectric_response": {"method": "Perturbation theory in r²SCAN+rVV10 by our DFT code, on a shifted 2×2×2 mesh, with the ions' part from the harmonic modes at Γ. One soft mode can dominate that part in a cell.", "known_error": "These weren't themselves checked against measurements. In 356 oxide cells both constants were a median 2% above those of a method in VASP, whose static constant erred by about 25% against measured oxides. That one was 1.6 to 1.8 times too high for five of nine films with much La or Zr, and only 0.4 to 0.6 of the four highest measured constants, those of Nb₂O₅, SrTa₂O₆, LaLuO₃ and a bismuth borate.", "electronic_dielectric_constant": 2.79, "static_dielectric_constant": 9.63, "mean_born_charges_e": {"Al": 2.61, "Mg": 2.01, "O": -1.82, "Si": 3.05}}, "run_times": ["r²SCAN+rVV10 relaxation, perturbation theory with a field and Allen–Feldman sums in our DFT code (101 atoms): 363 s on 16 vCPUs (AMD EPYC)."]}